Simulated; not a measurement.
{"material": "amorphous Sc₀.₉Ca₀.₁O₁.₄₅ on GaN", "family": "amorphous insulators on GaN and silicon carbide", "design": {"channel": "GaN", "host": "Sc", "guest": "Ca", "share": 0.1, "nitrogen": 0}, "what": "one cell of amorphous Sc₀.₉Ca₀.₁O₁.₄₅", "formula": "Ca4Sc40O64", "method": "Quenched from the melt with the learned potential PET-MAD, which also gave the vibrations, and relaxed with its cell in r²SCAN (our DFT code). The gap with vibrations is from one snapshot, so its difference from the gap at rest is noisy. A gap is at Γ. It passes over one filled level for every 20 anions, and up to as many empty ones that are spread over fewer than ten atoms. Our DFT code is version 0.2.0, and VASP is version 6.6.1, in our patched build r10. PET-MAD gives forces in two ways, as the gradient of its energy and by a quicker direct prediction, which needn't agree with it. This cell was quenched with the gradient, and the glasses in the method's own check against measurements with the direct forces. The optical permittivity is from r²SCAN in VASP.", "check_against_measurements": {"summary": "Barriers for holes were compared with 18 photoemission values from three groups, mostly of simple oxides on GaN. A change of insulator within one group's values was 0.63 eV off, against 1.03 eV for predicting no change, but among the metal oxides alone it was hardly better than predicting no change. Barriers for electrons failed the same check (1.6 eV off, no better than no change), and oxynitrides, the interface's own dipole and the other properties are unchecked.", "properties": {"barrier for holes": {"bar": "missed, with an error in a change of 0.63 eV, where 0.5 was allowed and predicting no change gives 1.03", "least_change_taken_as_resolved": "0.65 eV"}}, "failed": {"barrier for electrons": "an error in a change of 1.63 eV, against a bar of 0.50 and 1.60 for predicting no change"}}, "known_limit": "Against 12 measured cases on GaN and SiC, ten of this method's conduction edges were within about 0.8 eV, as often high as low. MgO's was about 3 eV too low, and that of an oxide of Al and Ti 1.5 eV too high. So a change in the barrier for electrons between insulators was no better than predicting none.", "caveats": ["By our own rule, a cell is partly crystallised if its cations' strongest Bragg peak is over half a perfect crystal's. Glassy ones have 0.15 to 0.4 of it, and some lie between.", "The hybrid's gaps of these glasses can miss those of real films by about 2 eV either way. Silica's is 9.9 eV against a measured 8.9 (Afanas'ev and Stesmans, 2000), and MgO's barriers on GaN are 2.3 eV for holes and 0.1 for electrons, against a measured 1.2 and 2.8 (Supardan and colleagues, 2019)."], "quench_ps": 13.8, "partly_crystallised": false, "density_g_cm3": 3.586, "optical_permittivity_zz": 4.05, "gap_ev": {"r2scan": 4.35, "hse06": 5.509, "dielectric_dependent_pbe0": 6.23, "dielectric_dependent_pbe0_with_vibrations": 5.878}, "cations": {"Ca": {"anions_around": 6.25, "median_bond_angstrom": 2.335}, "Sc": {"anions_around": 5.725, "median_bond_angstrom": 2.102}}, "largest_force_left_ev_angstrom": 0.046, "structure_from_learned_potential": {"lattice_angstrom": [[11.149, 0.0, 0.0], [0.0, 11.149, 0.0], [0.0, 0.0, 11.149]], "sites_fractional": [["O", 0.3705, 0.7252, 0.0572], ["Sc", 0.8806, 0.25, 0.5525], ["O", 0.5362, 0.0783, 0.4983], ["O", 0.7229, 0.9403, 0.9018], ["Sc", 0.8602, 0.3607, 0.024], ["Sc", 0.1997, 0.1989, 0.523], ["O", 0.0381, 0.2371, 0.6436], ["O", 0.679, 0.8972, 0.4348], ["Sc", 0.3412, 0.5604, 0.9733], ["O", 0.6952, 0.6938, 0.0885], ["O", 0.2191, 0.838, 0.2673], ["Sc", 0.3063, 0.6812, 0.3336], ["Sc", 0.8986, 0.8844, 0.8954], ["O", 0.7053, 0.566, 0.3219], ["O", 0.2097, 0.7098, 0.4819], ["O", 0.5724, 0.2587, 0.8115], ["Sc", 0.1042, 0.6979, 0.8327], ["Sc", 0.3505, 0.486, 0.5334], ["O", 0.6954, 0.5111, 0.7766], ["O", 0.5539, 0.2954, 0.3169], ["O", 0.8679, 0.0715, 0.4891], ["O", 0.7523, 0.0426, 0.219], ["O", 0.6821, 0.2872, 0.521], ["O", 0.8274, 0.1808, 0.955], ["O", 0.0888, 0.8508, 0.9347], ["Sc", 0.2848, 0.7641, 0.6414], ["Sc", 0.8382, 0.6413, 0.1917], ["O", 0.5549, 0.7228, 0.8474], ["O", 0.4004, 0.6359, 0.6207], ["O", 0.0997, 0.2523, 0.3733], ["O", 0.4554, 0.9504, 0.005], ["O", 0.2553, 0.0769, 0.3865], ["O", 0.4169, 0.5458, 0.3748], ["Sc", 0.6804, 0.8249, 0.7514], ["Sc", 0.9587, 0.1781, 0.8145], ["Sc", 0.0815, 0.5629, 0.1248], ["Sc", 0.4088, 0.8131, 0.8994], ["O", 0.2079, 0.5601, 0.2475], ["O", 0.0048, 0.3431, 0.882], ["O", 0.011, 0.0311, 0.2385], ["Sc", 0.535, 0.5854, 0.7223], ["O", 0.1813, 0.4835, 0.9911], ["Sc", 0.7373, 0.5957, 0.9421], ["Sc", 0.367, 0.8835, 0.1597], ["O", 0.3639, 0.1826, 0.6366], ["O", 0.3305, 0.322, 0.4496], ["O", 0.8655, 0.4015, 0.6655], ["O", 0.2361, 0.4048, 0.6723], ["Sc", 0.197, 0.9184, 0.4384], ["Ca", 0.5412, 0.6105, 0.204], ["O", 0.3412, 0.2547, 0.9177], ["Sc", 0.7148, 0.3856, 0.3541], ["Sc", 0.0797, 0.8887, 0.1216], ["Sc", 0.5316, 0.3575, 0.9757], ["O", 0.3728, 0.8884, 0.5215], ["O", 0.907, 0.9409, 0.06], ["Sc", 0.5081, 0.9287, 0.391], ["Sc", 0.9747, 0.3393, 0.2834], ["O", 0.154, 0.0222, 0.6004], ["Sc", 0.3751, 0.122, 0.0384], ["O", 0.8276, 0.7225, 0.8326], ["O", 0.4906, 0.0209, 0.234], ["Sc", 0.8692, 0.9509, 0.344], ["Sc", 0.4949, 0.2558, 0.492], ["O", 0.4457, 0.4688, 0.0924], ["O", 0.9639, 0.5141, 0.2535], ["O", 0.0191, 0.2625, 0.1153], ["Sc", 0.6107, 0.159, 0.2153], ["Sc", 0.6839, 0.3465, 0.6952], ["O", 0.0163, 0.5773, 0.7387], ["O", 0.2808, 0.6851, 0.8309], ["Ca", 0.345, 0.3922, 0.2572], ["O", 0.2363, 0.0074, 0.1062], ["O", 0.7805, 0.1693, 0.7103], ["O", 0.3299, 0.917, 0.7675], ["Sc", 0.1607, 0.2897, 0.9855], ["Sc", 0.0562, 0.4078, 0.7197], ["Sc", 0.1549, 0.9798, 0.7978], ["Ca", 0.0259, 0.6775, 0.391], ["Sc", 0.7066, 0.0303, 0.5691], ["Sc", 0.6761, 0.1113, 0.8504], ["O", 0.7984, 0.2914, 0.203], ["O", 0.4632, 0.784, 0.286], ["O", 0.0162, 0.8801, 0.4387], ["Sc", 0.9775, 0.9389, 0.6031], ["Sc", 0.8431, 0.5898, 0.6811], ["O", 0.8058, 0.8947, 0.6427], ["O", 0.9704, 0.001, 0.7794], ["Sc", 0.4234, 0.017, 0.643], ["O", 0.4987, 0.4076, 0.6193], ["O", 0.5886, 0.991, 0.7167], ["O", 0.2692, 0.2409, 0.139], ["O", 0.4455, 0.4744, 0.8513], ["Ca", 0.6635, 0.8968, 0.0904], ["Sc", 0.1665, 0.1347, 0.244], ["O", 0.6608, 0.6874, 0.6228], ["O", 0.0157, 0.7237, 0.1512], ["O", 0.1257, 0.136, 0.8877], ["Sc", 0.8894, 0.1109, 0.12], ["O", 0.106, 0.8126, 0.6974], ["O", 0.8774, 0.6441, 0.5186], ["Sc", 0.7314, 0.7103, 0.4516], ["Sc", 0.3815, 0.3227, 0.754], ["O", 0.6936, 0.4241, 0.0014], ["O", 0.8756, 0.3644, 0.4224], ["O", 0.8362, 0.7764, 0.3078], ["O", 0.8938, 0.543, 0.0258], ["O", 0.551, 0.1879, 0.0515]]}, "structure_after_r2scan": {"lattice_angstrom": [[10.933, -0.043, 0.02], [-0.043, 11.166, -0.085], [0.02, -0.085, 11.313]], "sites_fractional": [["O", 0.3753, 0.7241, 0.0579], ["Sc", 0.8824, 0.2515, 0.5478], ["O", 0.5358, 0.0776, 0.4991], ["O", 0.7196, 0.9414, 0.8984], ["Sc", 0.8632, 0.3592, 0.0223], ["Sc", 0.1983, 0.1992, 0.5257], ["O", 0.0392, 0.2353, 0.6445], ["O", 0.6813, 0.8983, 0.4353], ["Sc", 0.3417, 0.56, 0.9735], ["O", 0.6976, 0.6938, 0.0838], ["O", 0.2223, 0.8376, 0.2706], ["Sc", 0.3105, 0.6819, 0.3388], ["Sc", 0.8973, 0.8882, 0.8951], ["O", 0.7037, 0.5668, 0.3177], ["O", 0.2069, 0.7112, 0.4827], ["O", 0.5708, 0.2596, 0.8102], ["Sc", 0.0965, 0.7005, 0.834], ["Sc", 0.3506, 0.484, 0.5364], ["O", 0.6989, 0.5123, 0.7757], ["O", 0.5507, 0.294, 0.3192], ["O", 0.869, 0.0719, 0.4913], ["O", 0.7512, 0.0424, 0.22], ["O", 0.6828, 0.2856, 0.5219], ["O", 0.8269, 0.1775, 0.9549], ["O", 0.0883, 0.8563, 0.9342], ["Sc", 0.2808, 0.7645, 0.6402], ["Sc", 0.8378, 0.6421, 0.1907], ["O", 0.5529, 0.7244, 0.8441], ["O", 0.394, 0.6333, 0.6279], ["O", 0.0953, 0.25, 0.3753], ["O", 0.4535, 0.9502, 0.0049], ["O", 0.2579, 0.078, 0.3896], ["O", 0.42, 0.5464, 0.3804], ["Sc", 0.6786, 0.8266, 0.7499], ["Sc", 0.9568, 0.1773, 0.8125], ["Sc", 0.0842, 0.5637, 0.1264], ["Sc", 0.4053, 0.8123, 0.8996], ["O", 0.2105, 0.5612, 0.2506], ["O", 0.0036, 0.3421, 0.882], ["O", 0.01, 0.0316, 0.237], ["Sc", 0.5349, 0.585, 0.7236], ["O", 0.1821, 0.4784, 0.9961], ["Sc", 0.7454, 0.5946, 0.9394], ["Sc", 0.3694, 0.8818, 0.1605], ["O", 0.3642, 0.1837, 0.6348], ["O", 0.3281, 0.3221, 0.4507], ["O", 0.8676, 0.4027, 0.6599], ["O", 0.2365, 0.4026, 0.6724], ["Sc", 0.1992, 0.9182, 0.4374], ["Ca", 0.5407, 0.6127, 0.1987], ["O", 0.3433, 0.2544, 0.9195], ["Sc", 0.7117, 0.3879, 0.354], ["Sc", 0.0774, 0.8908, 0.1203], ["Sc", 0.5298, 0.356, 0.9753], ["O", 0.3749, 0.885, 0.5187], ["O", 0.9013, 0.9399, 0.0606], ["Sc", 0.5094, 0.9319, 0.3881], ["Sc", 0.974, 0.3405, 0.2831], ["O", 0.1593, 0.0194, 0.6021], ["Sc", 0.3746, 0.1198, 0.0387], ["O", 0.833, 0.7249, 0.8305], ["O", 0.4909, 0.0219, 0.2326], ["Sc", 0.8663, 0.9523, 0.3462], ["Sc", 0.4945, 0.2538, 0.4925], ["O", 0.4451, 0.4672, 0.0927], ["O", 0.9625, 0.514, 0.2505], ["O", 0.0167, 0.2645, 0.1155], ["Sc", 0.6125, 0.1626, 0.2127], ["Sc", 0.6846, 0.3466, 0.6948], ["O", 0.0172, 0.5768, 0.7365], ["O", 0.2748, 0.6842, 0.8383], ["Ca", 0.3474, 0.3922, 0.2602], ["O", 0.2357, 0.0052, 0.1107], ["O", 0.7808, 0.1712, 0.7115], ["O", 0.3308, 0.9144, 0.7655], ["Sc", 0.1616, 0.2887, 0.9888], ["Sc", 0.0552, 0.4071, 0.7213], ["Sc", 0.1551, 0.9798, 0.799], ["Ca", 0.0254, 0.6804, 0.386], ["Sc", 0.7064, 0.031, 0.5718], ["Sc", 0.6729, 0.1123, 0.8503], ["O", 0.7931, 0.2893, 0.2046], ["O", 0.4683, 0.7841, 0.285], ["O", 0.0158, 0.8819, 0.4381], ["Sc", 0.9792, 0.9362, 0.6034], ["Sc", 0.8435, 0.5919, 0.6758], ["O", 0.8044, 0.894, 0.6406], ["O", 0.9693, 0.0016, 0.7772], ["Sc", 0.4198, 0.0162, 0.6398], ["O", 0.4999, 0.4074, 0.6218], ["O", 0.5866, 0.9918, 0.7157], ["O", 0.2704, 0.2391, 0.1411], ["O", 0.4467, 0.474, 0.8529], ["Ca", 0.6667, 0.8975, 0.0871], ["Sc", 0.1694, 0.1332, 0.2485], ["O", 0.6609, 0.6855, 0.6219], ["O", 0.0181, 0.725, 0.1509], ["O", 0.1258, 0.1343, 0.8913], ["Sc", 0.8887, 0.1115, 0.1209], ["O", 0.1017, 0.8125, 0.6997], ["O", 0.8775, 0.6453, 0.5146], ["Sc", 0.7287, 0.7099, 0.4498], ["Sc", 0.3821, 0.3217, 0.7554], ["O", 0.6968, 0.4236, 0.9957], ["O", 0.8745, 0.3672, 0.421], ["O", 0.836, 0.7761, 0.3076], ["O", 0.9002, 0.5431, 0.0252], ["O", 0.5533, 0.1868, 0.0492]]}, "run_times": ["r²SCAN and HSE06 on the channel's crystal in our DFT code (4 atoms): 11 s on 16 vCPUs (Intel Xeon).", "melt and quench of the insulator on the channel with PET-MAD, 10 runs (292 atoms): 872 to 2,027 s each on 16 vCPUs (AMD EPYC, Intel Xeon).", "r²SCAN relaxation of the stack in our DFT code, 10 runs (382 atoms): 420 to 1,007 s each on 16 vCPUs (Intel Xeon).", "melt, quench and vibrations of the glass with PET-MAD, on its energy's gradient, 6 runs (108 atoms): 3,145 to 6,518 s each on 4 vCPUs (AMD EPYC).", "r²SCAN relaxation of the glass in our DFT code, 6 runs (108 atoms): 77 to 202 s each on 16 vCPUs (AMD EPYC, Intel Xeon).", "levels of the glass in our DFT code, once with HSE06 and twice with dielectric-dependent PBE0, 6 runs (108 atoms): 229 to 616 s each on 16 vCPUs (AMD EPYC)."]}